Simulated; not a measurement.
{"material": "amorphous Zr₀.₇Tm₀.₃O₁.₈₅ on 4H-SiC", "family": "amorphous insulators on GaN and silicon carbide", "design": {"channel": "4H-SiC", "host": "Zr", "guest": "Tm", "share": 0.3, "nitrogen": 0}, "what": "one periodic stack of amorphous Zr₀.₇Tm₀.₃O₁.₈₅ and 4H-SiC(0001), with two interfaces", "formula": "Tm10Zr23C120H24O73Si120", "method": "Quenched from the melt with the learned potential PET-MAD, and partly relaxed in r²SCAN (our DFT code) with the channel's inner planes held. The barriers use this stack's line-up, HSE06 edges for the channel, and dielectric-dependent PBE0 edges for the vibrating glass. The channel is two mirrored halves, whose backs are capped with hydrogen and face each other across a gap.", "check_against_measurements": {"summary": "Barriers for holes were compared with 18 photoemission values from three groups, mostly of simple oxides on GaN. A change of insulator within one group's values was 0.63 eV off, against 1.03 eV for predicting no change, but among the metal oxides alone it was hardly better than predicting no change. Barriers for electrons failed the same check (1.6 eV off, no better than no change), and oxynitrides, the interface's own dipole and the other properties are unchecked.", "properties": {"barrier for holes": {"bar": "missed, with an error in a change of 0.63 eV, where 0.5 was allowed and predicting no change gives 1.03", "least_change_taken_as_resolved": "0.65 eV"}}, "failed": {"barrier for electrons": "an error in a change of 1.63 eV, against a bar of 0.50 and 1.60 for predicting no change"}}, "known_limit": "Against 12 measured cases on GaN and SiC, ten of this method's conduction edges were within about 0.8 eV, as often high as low. MgO's was about 3 eV too low, and that of an oxide of Al and Ti 1.5 eV too high. So a change in the barrier for electrons between insulators was no better than predicting none. Where our DFT code holds a lanthanide's 4f shell in the core, it uses pslibrary's PAW files with an added f projector. That projector was set by agreement with VASP, so a repeat in VASP isn't wholly independent.", "caveats": ["The learned potential treated Tm as Lu. DFT has Tm with its 4f shell in the core, so the edges leave out any 4f levels.", "By our own rule, a cell is partly crystallised if its cations' strongest Bragg peak is over half a perfect crystal's. Glassy ones have 0.15 to 0.4 of it, and some lie between.", "The hybrid's gaps of these glasses can miss those of real films by about 2 eV either way. Silica's is 9.9 eV against a measured 8.9 (Afanas'ev and Stesmans, 2000), and MgO's barriers on GaN are 2.3 eV for holes and 0.1 for electrons, against a measured 1.2 and 2.8 (Supardan and colleagues, 2019)."], "quench_ps": 13.8, "partly_crystallised": false, "strongest_bragg_peak_of_the_cations": 0.367, "barriers_ev": {"electrons": 1.075, "holes": 1.51}, "r2scan_gap_at_one_k_point_ev": 1.938, "largest_force_left_ev_angstrom": 0.139, "structure_from_learned_potential": {"lattice_angstrom": [[9.228, 5.328, 0.0], [-9.228, 5.328, 0.0], [0.0, 0.0, 44.247]], "sites_fractional": [["Si", 0.9975, 0.498, 0.6187], ["Si", 0.1597, 0.8297, 0.6205], ["Si", 0.9961, 0.9953, 0.6181], ["Si", 0.1619, 0.3316, 0.6192], ["Si", 0.3297, 0.6641, 0.6205], ["Si", 0.3283, 0.1637, 0.6194], ["Si", 0.4952, 0.4932, 0.6192], ["Si", 0.6614, 0.8324, 0.6203], ["Si", 0.4952, 0.9997, 0.6198], ["Si", 0.6609, 0.3328, 0.619], ["Si", 0.8276, 0.6663, 0.6191], ["Si", 0.8311, 0.1661, 0.6184], ["C", 0.1642, 0.6656, 0.6058], ["C", 0.3271, 0.9965, 0.6058], ["C", 0.1623, 0.165, 0.6055], ["C", 0.3297, 0.4975, 0.6058], ["C", 0.4955, 0.8316, 0.6059], ["C", 0.4952, 0.3289, 0.6044], ["C", 0.6611, 0.6649, 0.6055], ["C", 0.8296, 0.998, 0.6055], ["C", 0.6645, 0.1669, 0.6054], ["C", 0.8303, 0.4997, 0.6059], ["C", 0.9956, 0.8301, 0.6047], ["C", 0.9972, 0.332, 0.6045], ["Si", 0.1667, 0.6669, 0.5628], ["Si", 0.332, 0.9991, 0.5629], ["Si", 0.166, 0.1665, 0.5624], ["Si", 0.3327, 0.4998, 0.5627], ["Si", 0.4989, 0.8327, 0.5629], ["Si", 0.4992, 0.3324, 0.5621], ["Si", 0.6656, 0.6665, 0.5627], ["Si", 0.8324, 0.9994, 0.5624], ["Si", 0.6663, 0.1669, 0.5625], ["Si", 0.8327, 0.5, 0.5626], ["Si", 0.9994, 0.8327, 0.5622], ["Si", 0.9996, 0.3331, 0.562], ["C", 0.1667, 0.5, 0.5483], ["C", 0.3333, 0.8333, 0.5483], ["C", 0.1667, 1.0, 0.5483], ["C", 0.3333, 0.3333, 0.5483], ["C", 0.5, 0.6667, 0.5483], ["C", 0.5, 0.1667, 0.5483], ["C", 0.6667, 0.5, 0.5483], ["C", 0.8333, 0.8333, 0.5483], ["C", 0.6667, 1.0, 0.5483], ["C", 0.8333, 0.3333, 0.5483], ["C", 0.0, 0.6667, 0.5483], ["C", 0.0, 0.1667, 0.5483], ["Si", 0.1667, 0.5, 0.5055], ["Si", 0.3333, 0.8333, 0.5055], ["Si", 0.1667, 1.0, 0.5055], ["Si", 0.3333, 0.3333, 0.5055], ["Si", 0.5, 0.6667, 0.5055], ["Si", 0.5, 0.1667, 0.5055], ["Si", 0.6667, 0.5, 0.5055], ["Si", 0.8333, 0.8333, 0.5055], ["Si", 0.6667, 1.0, 0.5055], ["Si", 0.8333, 0.3333, 0.5055], ["Si", 0.0, 0.6667, 0.5055], ["Si", 0.0, 0.1667, 0.5055], ["C", 0.1667, 0.6667, 0.4913], ["C", 0.3333, 0.0, 0.4913], ["C", 0.1667, 0.1667, 0.4913], ["C", 0.3333, 0.5, 0.4913], ["C", 0.5, 0.8333, 0.4913], ["C", 0.5, 0.3333, 0.4913], ["C", 0.6667, 0.6667, 0.4913], ["C", 0.8333, 0.0, 0.4913], ["C", 0.6667, 0.1667, 0.4913], ["C", 0.8333, 0.5, 0.4913], ["C", 0.0, 0.8333, 0.4913], ["C", 0.0, 0.3333, 0.4913], ["Si", 0.1667, 0.6667, 0.4486], ["Si", 0.3333, 0.0, 0.4486], ["Si", 0.1667, 0.1667, 0.4486], ["Si", 0.3333, 0.5, 0.4486], ["Si", 0.5, 0.8333, 0.4486], ["Si", 0.5, 0.3333, 0.4486], ["Si", 0.6667, 0.6667, 0.4486], ["Si", 0.8333, 0.0, 0.4486], ["Si", 0.6667, 0.1667, 0.4486], ["Si", 0.8333, 0.5, 0.4486], ["Si", 0.0, 0.8333, 0.4486], ["Si", 0.0, 0.3333, 0.4486], ["C", 1.0, 0.5, 0.4345], ["C", 0.1667, 0.8333, 0.4345], ["C", 0.0, 0.0, 0.4345], ["C", 0.1667, 0.3333, 0.4345], ["C", 0.3333, 0.6667, 0.4345], ["C", 0.3333, 0.1667, 0.4345], ["C", 0.5, 0.5, 0.4345], ["C", 0.6667, 0.8333, 0.4345], ["C", 0.5, 1.0, 0.4345], ["C", 0.6667, 0.3333, 0.4345], ["C", 0.8333, 0.6667, 0.4345], ["C", 0.8333, 0.1667, 0.4345], ["Si", 1.0, 0.5, 0.3917], ["Si", 0.1667, 0.8333, 0.3917], ["Si", 0.0, 0.0, 0.3917], ["Si", 0.1667, 0.3333, 0.3917], ["Si", 0.3333, 0.6667, 0.3917], ["Si", 0.3333, 0.1667, 0.3917], ["Si", 0.5, 0.5, 0.3917], ["Si", 0.6667, 0.8333, 0.3917], ["Si", 0.5, 1.0, 0.3917], ["Si", 0.6667, 0.3333, 0.3917], ["Si", 0.8333, 0.6667, 0.3917], ["Si", 0.8333, 0.1667, 0.3917], ["C", 0.1667, 0.6667, 0.3775], ["C", 0.3333, 0.0, 0.3775], ["C", 0.1667, 0.1667, 0.3775], ["C", 0.3333, 0.5, 0.3775], ["C", 0.5, 0.8333, 0.3775], ["C", 0.5, 0.3333, 0.3775], ["C", 0.6667, 0.6667, 0.3775], ["C", 0.8333, 0.0, 0.3775], ["C", 0.6667, 0.1667, 0.3775], ["C", 0.8333, 0.5, 0.3775], ["C", 0.0, 0.8333, 0.3775], ["C", 0.0, 0.3333, 0.3775], ["H", 0.1667, 0.6667, 0.3533], ["H", 0.3333, 0.0, 0.3533], ["H", 0.1667, 0.1667, 0.3533], ["H", 0.3333, 0.5, 0.3533], ["H", 0.5, 0.8333, 0.3533], ["H", 0.5, 0.3333, 0.3533], ["H", 0.6667, 0.6667, 0.3533], ["H", 0.8333, 0.0, 0.3533], ["H", 0.6667, 0.1667, 0.3533], ["H", 0.8333, 0.5, 0.3533], ["H", 0.0, 0.8333, 0.3533], ["H", 0.0, 0.3333, 0.3533], ["Si", 0.0023, 0.5095, 0.0016], ["Si", 0.1691, 0.8373, 0.0009], ["Si", 0.0037, 0.0011, 0.9981], ["Si", 0.1676, 0.3367, 0.9988], ["Si", 0.3341, 0.6708, 0.9997], ["Si", 0.3366, 0.1711, 0.0085], ["Si", 0.5046, 0.5075, 0.9989], ["Si", 0.6685, 0.836, 0.9992], ["Si", 0.5094, 0.0034, 0.0007], ["Si", 0.6664, 0.3345, 0.9993], ["Si", 0.838, 0.6716, 0.9995], ["Si", 0.8362, 0.1737, 0.9986], ["C", 0.1702, 0.6722, 0.0152], ["C", 0.3391, 0.0041, 0.0139], ["C", 0.168, 0.1701, 0.014], ["C", 0.3346, 0.5025, 0.0129], ["C", 0.502, 0.8346, 0.0146], ["C", 0.5023, 0.3393, 0.0144], ["C", 0.6706, 0.671, 0.0139], ["C", 0.8368, 0.0049, 0.0122], ["C", 0.6707, 0.1712, 0.0146], ["C", 0.8321, 0.5025, 0.0141], ["C", 0.0027, 0.8369, 0.0144], ["C", 0.0029, 0.339, 0.0136], ["Si", 0.1671, 0.6673, 0.0574], ["Si", 0.3344, 0.9999, 0.0577], ["Si", 0.166, 0.1673, 0.0575], ["Si", 0.3335, 0.5007, 0.0563], ["Si", 0.5007, 0.8333, 0.057], ["Si", 0.5011, 0.3353, 0.0577], ["Si", 0.6676, 0.6679, 0.0566], ["Si", 0.8336, 0.0005, 0.0559], ["Si", 0.6682, 0.1675, 0.0569], ["Si", 0.833, 0.5003, 0.0568], ["Si", 0.9995, 0.8334, 0.0568], ["Si", 0.0003, 0.3343, 0.0566], ["C", 0.1667, 0.5, 0.071], ["C", 0.3333, 0.8333, 0.071], ["C", 0.1667, 1.0, 0.071], ["C", 0.3333, 0.3333, 0.071], ["C", 0.5, 0.6667, 0.071], ["C", 0.5, 0.1667, 0.071], ["C", 0.6667, 0.5, 0.071], ["C", 0.8333, 0.8333, 0.071], ["C", 0.6667, 1.0, 0.071], ["C", 0.8333, 0.3333, 0.071], ["C", 0.0, 0.6667, 0.071], ["C", 0.0, 0.1667, 0.071], ["Si", 0.1667, 0.5, 0.1138], ["Si", 0.3333, 0.8333, 0.1138], ["Si", 0.1667, 1.0, 0.1138], ["Si", 0.3333, 0.3333, 0.1138], ["Si", 0.5, 0.6667, 0.1138], ["Si", 0.5, 0.1667, 0.1138], ["Si", 0.6667, 0.5, 0.1138], ["Si", 0.8333, 0.8333, 0.1138], ["Si", 0.6667, 1.0, 0.1138], ["Si", 0.8333, 0.3333, 0.1138], ["Si", 0.0, 0.6667, 0.1138], ["Si", 0.0, 0.1667, 0.1138], ["C", 0.1667, 0.6667, 0.1281], ["C", 0.3333, 0.0, 0.1281], ["C", 0.1667, 0.1667, 0.1281], ["C", 0.3333, 0.5, 0.1281], ["C", 0.5, 0.8333, 0.1281], ["C", 0.5, 0.3333, 0.1281], ["C", 0.6667, 0.6667, 0.1281], ["C", 0.8333, 0.0, 0.1281], ["C", 0.6667, 0.1667, 0.1281], ["C", 0.8333, 0.5, 0.1281], ["C", 0.0, 0.8333, 0.1281], ["C", 0.0, 0.3333, 0.1281], ["Si", 0.1667, 0.6667, 0.1707], ["Si", 0.3333, 0.0, 0.1707], ["Si", 0.1667, 0.1667, 0.1707], ["Si", 0.3333, 0.5, 0.1707], ["Si", 0.5, 0.8333, 0.1707], ["Si", 0.5, 0.3333, 0.1707], ["Si", 0.6667, 0.6667, 0.1707], ["Si", 0.8333, 0.0, 0.1707], ["Si", 0.6667, 0.1667, 0.1707], ["Si", 0.8333, 0.5, 0.1707], ["Si", 0.0, 0.8333, 0.1707], ["Si", 0.0, 0.3333, 0.1707], ["C", 1.0, 0.5, 0.1848], ["C", 0.1667, 0.8333, 0.1848], ["C", 0.0, 0.0, 0.1848], ["C", 0.1667, 0.3333, 0.1848], ["C", 0.3333, 0.6667, 0.1848], ["C", 0.3333, 0.1667, 0.1848], ["C", 0.5, 0.5, 0.1848], ["C", 0.6667, 0.8333, 0.1848], ["C", 0.5, 1.0, 0.1848], ["C", 0.6667, 0.3333, 0.1848], ["C", 0.8333, 0.6667, 0.1848], ["C", 0.8333, 0.1667, 0.1848], ["Si", 1.0, 0.5, 0.2276], ["Si", 0.1667, 0.8333, 0.2276], ["Si", 0.0, 0.0, 0.2276], ["Si", 0.1667, 0.3333, 0.2276], ["Si", 0.3333, 0.6667, 0.2276], ["Si", 0.3333, 0.1667, 0.2276], ["Si", 0.5, 0.5, 0.2276], ["Si", 0.6667, 0.8333, 0.2276], ["Si", 0.5, 1.0, 0.2276], ["Si", 0.6667, 0.3333, 0.2276], ["Si", 0.8333, 0.6667, 0.2276], ["Si", 0.8333, 0.1667, 0.2276], ["C", 0.1667, 0.6667, 0.2419], ["C", 0.3333, 0.0, 0.2419], ["C", 0.1667, 0.1667, 0.2419], ["C", 0.3333, 0.5, 0.2419], ["C", 0.5, 0.8333, 0.2419], ["C", 0.5, 0.3333, 0.2419], ["C", 0.6667, 0.6667, 0.2419], ["C", 0.8333, 0.0, 0.2419], ["C", 0.6667, 0.1667, 0.2419], ["C", 0.8333, 0.5, 0.2419], ["C", 0.0, 0.8333, 0.2419], ["C", 0.0, 0.3333, 0.2419], ["H", 0.1667, 0.6667, 0.2661], ["H", 0.3333, 0.0, 0.2661], ["H", 0.1667, 0.1667, 0.2661], ["H", 0.3333, 0.5, 0.2661], ["H", 0.5, 0.8333, 0.2661], ["H", 0.5, 0.3333, 0.2661], ["H", 0.6667, 0.6667, 0.2661], ["H", 0.8333, 0.0, 0.2661], ["H", 0.6667, 0.1667, 0.2661], ["H", 0.8333, 0.5, 0.2661], ["H", 0.0, 0.8333, 0.2661], ["H", 0.0, 0.3333, 0.2661], ["O", 0.9749, 0.4778, 0.7132], ["O", 0.9675, 0.0169, 0.8941], ["Tm", 0.8512, 0.3051, 0.8104], ["Zr", 0.5198, 0.1266, 0.7524], ["O", 0.7201, 0.5986, 0.7806], ["Zr", 0.9929, 0.8512, 0.8707], ["O", 0.1515, 0.324, 0.9619], ["O", 0.5581, 0.7196, 0.9093], ["O", 0.8014, 0.6683, 0.7159], ["O", 0.5763, 0.229, 0.886], ["O", 0.561, 0.7675, 0.716], ["O", 0.9565, 0.3397, 0.8542], ["O", 0.4213, 0.9311, 0.7239], ["O", 0.8398, 0.17, 0.6563], ["Zr", 0.9928, 0.1425, 0.6847], ["O", 0.0091, 0.5314, 0.9646], ["O", 0.6592, 0.8359, 0.6575], ["O", 0.6147, 0.2113, 0.7095], ["O", 0.4811, 0.4473, 0.7118], ["O", 0.4127, 0.2359, 0.8415], ["Zr", 0.4244, 0.7734, 0.7479], ["Tm", 0.6325, 0.1808, 0.9301], ["O", 0.2111, 0.6458, 0.8395], ["Zr", 0.518, 0.4896, 0.7564], ["Zr", 0.4861, 0.8218, 0.9348], ["O", 0.3086, 0.4795, 0.8544], ["O", 0.6183, 0.1837, 0.7973], ["O", 0.5919, 0.976, 0.7668], ["Tm", 0.7712, 0.45, 0.8795], ["O", 0.3272, 0.0446, 0.7794], ["Zr", 0.6709, 0.6434, 0.9316], ["O", 0.6103, 0.4822, 0.9038], ["O", 0.317, 0.6483, 0.6577], ["O", 0.0792, 0.1878, 0.8339], ["O", 0.496, 0.4776, 0.6558], ["Zr", 0.0589, 0.4211, 0.7515], ["Zr", 0.9043, 0.6427, 0.7548], ["O", 0.5798, 0.3402, 0.7591], ["O", 0.9966, 0.6988, 0.845], ["O", 0.1658, 0.4618, 0.7898], ["Zr", 0.47, 0.2745, 0.6884], ["O", 0.851, 0.8848, 0.8443], ["Tm", 0.4356, 0.3962, 0.8734], ["Tm", 0.6261, 0.6509, 0.6861], ["O", 0.7881, 0.8781, 0.7791], ["O", 0.0966, 0.3132, 0.7132], ["Zr", 0.1377, 0.4888, 0.8712], ["O", 0.9099, 0.2227, 0.7686], ["Zr", 0.8874, 0.0383, 0.7531], ["Zr", 0.7045, 0.7403, 0.8158], ["O", 0.0047, 0.991, 0.714], ["O", 0.3931, 0.9501, 0.84], ["Zr", 0.1628, 0.5074, 0.6862], ["Zr", 0.0034, 0.3742, 0.9369], ["Tm", 0.129, 0.149, 0.9255], ["O", 0.6572, 0.8263, 0.962], ["Zr", 0.9226, 0.1179, 0.8598], ["O", 0.3271, 0.1696, 0.6563], ["Tm", 0.8093, 0.3245, 0.6852], ["O", 0.092, 0.3129, 0.9025], ["O", 0.8494, 0.6788, 0.9622], ["O", 0.5252, 0.0003, 0.9643], ["O", 0.091, 0.09, 0.7686], ["O", 0.3107, 0.1948, 0.8997], ["O", 0.1586, 0.8873, 0.9021], ["O", 0.333, 0.7748, 0.7907], ["O", 0.5002, 0.0094, 0.6559], ["O", 0.3418, 0.1383, 0.7219], ["O", 0.8361, 0.3395, 0.9116], ["Tm", 0.5861, 0.3677, 0.8104], ["O", 0.7521, 0.0848, 0.833], ["O", 0.7706, 0.4173, 0.8339], ["O", 0.1049, 0.5811, 0.9094], ["O", 0.8756, 0.6862, 0.9038], ["O", 0.5204, 0.5156, 0.9626], ["O", 0.0256, 0.0096, 0.9623], ["O", 0.5462, 0.7807, 0.8273], ["O", 0.0543, 0.8024, 0.7812], ["O", 0.6021, 0.5481, 0.839], ["O", 0.2492, 0.5913, 0.728], ["O", 0.4878, 0.6492, 0.7754], ["O", 0.8135, 0.0862, 0.7107], ["Zr", 0.9847, 0.8126, 0.6862], ["Zr", 0.1803, 0.8067, 0.8195], ["O", 0.8222, 0.676, 0.6565], ["O", 0.1339, 0.8189, 0.6573], ["O", 0.4657, 0.9634, 0.9075], ["O", 0.1466, 0.3292, 0.657], ["Zr", 0.3438, 0.5904, 0.8128], ["Tm", 0.5925, 0.9591, 0.6912], ["Tm", 0.2314, 0.1633, 0.8099], ["O", 0.0799, 0.7885, 0.7237], ["O", 0.6557, 0.3388, 0.6566], ["O", 0.172, 0.9762, 0.8427], ["O", 0.8398, 0.1964, 0.9614], ["Zr", 0.3747, 0.0637, 0.8772], ["O", 0.6436, 0.3222, 0.9635], ["O", 0.9955, 0.9884, 0.6558], ["O", 0.9258, 0.4842, 0.7729], ["Zr", 0.1748, 0.9852, 0.7464], ["Zr", 0.0481, 0.7191, 0.9316], ["Zr", 0.5545, 0.9707, 0.8132], ["O", 0.9983, 0.4868, 0.656], ["O", 0.3338, 0.6795, 0.9627], ["O", 0.3851, 0.3796, 0.7907], ["O", 0.1752, 0.8415, 0.9646]]}, "structure_after_r2scan": {"lattice_angstrom": [[9.228, 5.328, 0.0], [-9.228, 5.328, 0.0], [0.0, 0.0, 44.247]], "sites_fractional": [["Si", 0.0004, 0.4983, 0.6192], ["Si", 0.162, 0.83, 0.6198], ["Si", 0.9968, 0.9936, 0.6172], ["Si", 0.1651, 0.3301, 0.619], ["Si", 0.3328, 0.6654, 0.6186], ["Si", 0.3309, 0.1637, 0.6194], ["Si", 0.4961, 0.495, 0.619], ["Si", 0.6629, 0.8301, 0.6198], ["Si", 0.4956, 0.9994, 0.62], ["Si", 0.6637, 0.3315, 0.6196], ["Si", 0.8297, 0.6657, 0.6192], ["Si", 0.8306, 0.1622, 0.619], ["C", 0.1651, 0.6649, 0.6054], ["C", 0.3288, 0.9967, 0.6054], ["C", 0.1642, 0.1639, 0.6053], ["C", 0.3305, 0.4971, 0.6049], ["C", 0.4982, 0.8329, 0.6054], ["C", 0.4981, 0.3297, 0.6048], ["C", 0.6635, 0.6642, 0.6051], ["C", 0.8306, 0.9968, 0.605], ["C", 0.6655, 0.1656, 0.6056], ["C", 0.8326, 0.4988, 0.6063], ["C", 0.9968, 0.8289, 0.6042], ["C", 0.9979, 0.3305, 0.6054], ["Si", 0.1664, 0.6665, 0.5626], ["Si", 0.3324, 0.9992, 0.5628], ["Si", 0.1666, 0.1664, 0.5624], ["Si", 0.3327, 0.4994, 0.5624], ["Si", 0.4997, 0.8333, 0.5627], ["Si", 0.4998, 0.3325, 0.5625], ["Si", 0.6661, 0.6664, 0.5626], ["Si", 0.8324, 0.9992, 0.5624], ["Si", 0.6664, 0.1665, 0.5627], ["Si", 0.8332, 0.4998, 0.5628], ["Si", 0.9994, 0.8323, 0.5621], ["Si", 0.9996, 0.3329, 0.5625], ["C", 0.1667, 0.5, 0.5483], ["C", 0.3333, 0.8333, 0.5483], ["C", 0.1667, 1.0, 0.5483], ["C", 0.3333, 0.3333, 0.5483], ["C", 0.5, 0.6667, 0.5483], ["C", 0.5, 0.1667, 0.5483], ["C", 0.6667, 0.5, 0.5483], ["C", 0.8333, 0.8333, 0.5483], ["C", 0.6667, 1.0, 0.5483], ["C", 0.8333, 0.3333, 0.5483], ["C", 0.0, 0.6667, 0.5483], ["C", 0.0, 0.1667, 0.5483], ["Si", 0.1667, 0.5, 0.5055], ["Si", 0.3333, 0.8333, 0.5055], ["Si", 0.1667, 1.0, 0.5055], ["Si", 0.3333, 0.3333, 0.5055], ["Si", 0.5, 0.6667, 0.5055], ["Si", 0.5, 0.1667, 0.5055], ["Si", 0.6667, 0.5, 0.5055], ["Si", 0.8333, 0.8333, 0.5055], ["Si", 0.6667, 1.0, 0.5055], ["Si", 0.8333, 0.3333, 0.5055], ["Si", 0.0, 0.6667, 0.5055], ["Si", 0.0, 0.1667, 0.5055], ["C", 0.1667, 0.6667, 0.4913], ["C", 0.3333, 0.0, 0.4913], ["C", 0.1667, 0.1667, 0.4913], ["C", 0.3333, 0.5, 0.4913], ["C", 0.5, 0.8333, 0.4913], ["C", 0.5, 0.3333, 0.4913], ["C", 0.6667, 0.6667, 0.4913], ["C", 0.8333, 0.0, 0.4913], ["C", 0.6667, 0.1667, 0.4913], ["C", 0.8333, 0.5, 0.4913], ["C", 0.0, 0.8333, 0.4913], ["C", 0.0, 0.3333, 0.4913], ["Si", 0.1667, 0.6667, 0.4486], ["Si", 0.3333, 0.0, 0.4486], ["Si", 0.1667, 0.1667, 0.4486], ["Si", 0.3333, 0.5, 0.4486], ["Si", 0.5, 0.8333, 0.4486], ["Si", 0.5, 0.3333, 0.4486], ["Si", 0.6667, 0.6667, 0.4486], ["Si", 0.8333, 0.0, 0.4486], ["Si", 0.6667, 0.1667, 0.4486], ["Si", 0.8333, 0.5, 0.4486], ["Si", 0.0, 0.8333, 0.4486], ["Si", 0.0, 0.3333, 0.4486], ["C", 1.0, 0.5, 0.4345], ["C", 0.1667, 0.8333, 0.4345], ["C", 0.0, 0.0, 0.4345], ["C", 0.1667, 0.3333, 0.4345], ["C", 0.3333, 0.6667, 0.4345], ["C", 0.3333, 0.1667, 0.4345], ["C", 0.5, 0.5, 0.4345], ["C", 0.6667, 0.8333, 0.4345], ["C", 0.5, 1.0, 0.4345], ["C", 0.6667, 0.3333, 0.4345], ["C", 0.8333, 0.6667, 0.4345], ["C", 0.8333, 0.1667, 0.4345], ["Si", 1.0, 0.5, 0.3917], ["Si", 0.1667, 0.8333, 0.3917], ["Si", 0.0, 0.0, 0.3917], ["Si", 0.1667, 0.3333, 0.3917], ["Si", 0.3333, 0.6667, 0.3917], ["Si", 0.3333, 0.1667, 0.3917], ["Si", 0.5, 0.5, 0.3917], ["Si", 0.6667, 0.8333, 0.3917], ["Si", 0.5, 1.0, 0.3917], ["Si", 0.6667, 0.3333, 0.3917], ["Si", 0.8333, 0.6667, 0.3917], ["Si", 0.8333, 0.1667, 0.3917], ["C", 0.1667, 0.6667, 0.3775], ["C", 0.3333, 0.0, 0.3775], ["C", 0.1667, 0.1667, 0.3775], ["C", 0.3333, 0.5, 0.3775], ["C", 0.5, 0.8333, 0.3775], ["C", 0.5, 0.3333, 0.3775], ["C", 0.6667, 0.6667, 0.3775], ["C", 0.8333, 0.0, 0.3775], ["C", 0.6667, 0.1667, 0.3775], ["C", 0.8333, 0.5, 0.3775], ["C", 0.0, 0.8333, 0.3775], ["C", 0.0, 0.3333, 0.3775], ["H", 0.1667, 0.6667, 0.3533], ["H", 0.3333, 0.0, 0.3533], ["H", 0.1667, 0.1667, 0.3533], ["H", 0.3333, 0.5, 0.3533], ["H", 0.5, 0.8333, 0.3533], ["H", 0.5, 0.3333, 0.3533], ["H", 0.6667, 0.6667, 0.3533], ["H", 0.8333, 0.0, 0.3533], ["H", 0.6667, 0.1667, 0.3533], ["H", 0.8333, 0.5, 0.3533], ["H", 0.0, 0.8333, 0.3533], ["H", 0.0, 0.3333, 0.3533], ["Si", 0.0026, 0.5054, 0.0007], ["Si", 0.1663, 0.8353, 0.0001], ["Si", 0.0015, 0.9987, 0.999], ["Si", 0.1687, 0.3341, 0.9992], ["Si", 0.3334, 0.6708, 0.9992], ["Si", 0.336, 0.1693, 0.0084], ["Si", 0.5019, 0.5045, 0.9994], ["Si", 0.6682, 0.8347, 0.9997], ["Si", 0.508, 0.0027, 0.9998], ["Si", 0.6667, 0.3335, 0.9991], ["Si", 0.8362, 0.6691, 0.9997], ["Si", 0.8352, 0.1708, 0.9987], ["C", 0.1686, 0.6704, 0.0146], ["C", 0.3373, 0.0017, 0.0136], ["C", 0.1677, 0.1678, 0.0145], ["C", 0.3337, 0.5023, 0.013], ["C", 0.5012, 0.8342, 0.0144], ["C", 0.502, 0.3373, 0.0145], ["C", 0.6689, 0.6688, 0.0142], ["C", 0.8356, 0.0031, 0.0129], ["C", 0.6698, 0.1694, 0.0143], ["C", 0.8336, 0.5006, 0.0138], ["C", 0.0015, 0.8348, 0.0146], ["C", 0.0027, 0.3362, 0.0136], ["Si", 0.1667, 0.6669, 0.0569], ["Si", 0.334, 0.9994, 0.0575], ["Si", 0.1661, 0.1669, 0.0577], ["Si", 0.3333, 0.5009, 0.0562], ["Si", 0.5005, 0.8333, 0.0567], ["Si", 0.5009, 0.3347, 0.0577], ["Si", 0.6672, 0.6674, 0.0566], ["Si", 0.8332, 0.0002, 0.0561], ["Si", 0.668, 0.167, 0.0566], ["Si", 0.8334, 0.4998, 0.0565], ["Si", 0.9994, 0.8328, 0.0568], ["Si", 0.0002, 0.334, 0.0564], ["C", 0.1667, 0.5, 0.071], ["C", 0.3333, 0.8333, 0.071], ["C", 0.1667, 1.0, 0.071], ["C", 0.3333, 0.3333, 0.071], ["C", 0.5, 0.6667, 0.071], ["C", 0.5, 0.1667, 0.071], ["C", 0.6667, 0.5, 0.071], ["C", 0.8333, 0.8333, 0.071], ["C", 0.6667, 1.0, 0.071], ["C", 0.8333, 0.3333, 0.071], ["C", 0.0, 0.6667, 0.071], ["C", 0.0, 0.1667, 0.071], ["Si", 0.1667, 0.5, 0.1138], ["Si", 0.3333, 0.8333, 0.1138], ["Si", 0.1667, 1.0, 0.1138], ["Si", 0.3333, 0.3333, 0.1138], ["Si", 0.5, 0.6667, 0.1138], ["Si", 0.5, 0.1667, 0.1138], ["Si", 0.6667, 0.5, 0.1138], ["Si", 0.8333, 0.8333, 0.1138], ["Si", 0.6667, 1.0, 0.1138], ["Si", 0.8333, 0.3333, 0.1138], ["Si", 0.0, 0.6667, 0.1138], ["Si", 0.0, 0.1667, 0.1138], ["C", 0.1667, 0.6667, 0.1281], ["C", 0.3333, 0.0, 0.1281], ["C", 0.1667, 0.1667, 0.1281], ["C", 0.3333, 0.5, 0.1281], ["C", 0.5, 0.8333, 0.1281], ["C", 0.5, 0.3333, 0.1281], ["C", 0.6667, 0.6667, 0.1281], ["C", 0.8333, 0.0, 0.1281], ["C", 0.6667, 0.1667, 0.1281], ["C", 0.8333, 0.5, 0.1281], ["C", 0.0, 0.8333, 0.1281], ["C", 0.0, 0.3333, 0.1281], ["Si", 0.1667, 0.6667, 0.1707], ["Si", 0.3333, 0.0, 0.1707], ["Si", 0.1667, 0.1667, 0.1707], ["Si", 0.3333, 0.5, 0.1707], ["Si", 0.5, 0.8333, 0.1707], ["Si", 0.5, 0.3333, 0.1707], ["Si", 0.6667, 0.6667, 0.1707], ["Si", 0.8333, 0.0, 0.1707], ["Si", 0.6667, 0.1667, 0.1707], ["Si", 0.8333, 0.5, 0.1707], ["Si", 0.0, 0.8333, 0.1707], ["Si", 0.0, 0.3333, 0.1707], ["C", 1.0, 0.5, 0.1848], ["C", 0.1667, 0.8333, 0.1848], ["C", 0.0, 0.0, 0.1848], ["C", 0.1667, 0.3333, 0.1848], ["C", 0.3333, 0.6667, 0.1848], ["C", 0.3333, 0.1667, 0.1848], ["C", 0.5, 0.5, 0.1848], ["C", 0.6667, 0.8333, 0.1848], ["C", 0.5, 1.0, 0.1848], ["C", 0.6667, 0.3333, 0.1848], ["C", 0.8333, 0.6667, 0.1848], ["C", 0.8333, 0.1667, 0.1848], ["Si", 1.0, 0.5, 0.2276], ["Si", 0.1667, 0.8333, 0.2276], ["Si", 0.0, 0.0, 0.2276], ["Si", 0.1667, 0.3333, 0.2276], ["Si", 0.3333, 0.6667, 0.2276], ["Si", 0.3333, 0.1667, 0.2276], ["Si", 0.5, 0.5, 0.2276], ["Si", 0.6667, 0.8333, 0.2276], ["Si", 0.5, 1.0, 0.2276], ["Si", 0.6667, 0.3333, 0.2276], ["Si", 0.8333, 0.6667, 0.2276], ["Si", 0.8333, 0.1667, 0.2276], ["C", 0.1667, 0.6667, 0.2419], ["C", 0.3333, 0.0, 0.2419], ["C", 0.1667, 0.1667, 0.2419], ["C", 0.3333, 0.5, 0.2419], ["C", 0.5, 0.8333, 0.2419], ["C", 0.5, 0.3333, 0.2419], ["C", 0.6667, 0.6667, 0.2419], ["C", 0.8333, 0.0, 0.2419], ["C", 0.6667, 0.1667, 0.2419], ["C", 0.8333, 0.5, 0.2419], ["C", 0.0, 0.8333, 0.2419], ["C", 0.0, 0.3333, 0.2419], ["H", 0.1667, 0.6667, 0.2661], ["H", 0.3333, 0.0, 0.2661], ["H", 0.1667, 0.1667, 0.2661], ["H", 0.3333, 0.5, 0.2661], ["H", 0.5, 0.8333, 0.2661], ["H", 0.5, 0.3333, 0.2661], ["H", 0.6667, 0.6667, 0.2661], ["H", 0.8333, 0.0, 0.2661], ["H", 0.6667, 0.1667, 0.2661], ["H", 0.8333, 0.5, 0.2661], ["H", 0.0, 0.8333, 0.2661], ["H", 0.0, 0.3333, 0.2661], ["O", 0.9248, 0.4781, 0.7219], ["O", 0.9937, 0.9825, 0.8961], ["Tm", 0.8768, 0.2596, 0.8111], ["Zr", 0.5368, 0.0907, 0.7539], ["O", 0.7285, 0.5645, 0.7807], ["Zr", 0.0289, 0.8315, 0.8713], ["O", 0.1594, 0.3169, 0.9624], ["O", 0.5566, 0.7034, 0.9106], ["O", 0.8163, 0.6894, 0.7184], ["O", 0.586, 0.2306, 0.8856], ["O", 0.5275, 0.732, 0.7104], ["O", 0.988, 0.2953, 0.8533], ["O", 0.406, 0.9031, 0.726], ["O", 0.8353, 0.1578, 0.657], ["Zr", 0.9812, 0.1194, 0.6849], ["O", 0.0154, 0.5174, 0.9634], ["O", 0.6596, 0.8284, 0.6567], ["O", 0.6283, 0.1686, 0.7089], ["O", 0.5244, 0.4227, 0.7109], ["O", 0.4306, 0.1962, 0.8399], ["Zr", 0.4136, 0.7352, 0.7462], ["Tm", 0.6468, 0.1874, 0.9295], ["O", 0.2115, 0.59, 0.8375], ["Zr", 0.5353, 0.4542, 0.7565], ["Zr", 0.498, 0.8193, 0.9349], ["O", 0.3269, 0.4314, 0.8524], ["O", 0.6382, 0.1365, 0.7972], ["O", 0.5925, 0.9243, 0.7651], ["Tm", 0.8001, 0.4595, 0.8758], ["O", 0.3474, 0.0199, 0.7796], ["Zr", 0.6691, 0.6278, 0.9339], ["O", 0.636, 0.4817, 0.9048], ["O", 0.3248, 0.6558, 0.6559], ["O", 0.0829, 0.1253, 0.8345], ["O", 0.4915, 0.4865, 0.6552], ["Zr", 0.0405, 0.3951, 0.7508], ["Zr", 0.9148, 0.6154, 0.7526], ["O", 0.5927, 0.3006, 0.7606], ["O", 0.0, 0.6626, 0.8451], ["O", 0.161, 0.4059, 0.7866], ["Zr", 0.4785, 0.2353, 0.6885], ["O", 0.8627, 0.8418, 0.8487], ["Tm", 0.4625, 0.3561, 0.8744], ["Tm", 0.6335, 0.6397, 0.6861], ["O", 0.8019, 0.8468, 0.7833], ["O", 0.0199, 0.3066, 0.7057], ["Zr", 0.1646, 0.4481, 0.8711], ["O", 0.9122, 0.1814, 0.7645], ["Zr", 0.8963, 0.993, 0.7533], ["Zr", 0.7308, 0.6996, 0.8189], ["O", 0.0423, 0.9981, 0.7125], ["O", 0.414, 0.9041, 0.8393], ["Zr", 0.18, 0.5052, 0.682], ["Zr", 0.0113, 0.3543, 0.936], ["Tm", 0.1461, 0.129, 0.9272], ["O", 0.6593, 0.8261, 0.9627], ["Zr", 0.9352, 0.0769, 0.8622], ["O", 0.3315, 0.1678, 0.6563], ["Tm", 0.8241, 0.3255, 0.6872], ["O", 0.0898, 0.27, 0.9037], ["O", 0.839, 0.6718, 0.9631], ["O", 0.5212, 0.0005, 0.9632], ["O", 0.1, 0.0444, 0.769], ["O", 0.3181, 0.1545, 0.899], ["O", 0.2069, 0.8531, 0.8988], ["O", 0.3383, 0.7271, 0.7905], ["O", 0.4953, 0.0088, 0.6563], ["O", 0.3569, 0.1221, 0.7227], ["O", 0.8534, 0.3368, 0.9097], ["Tm", 0.6141, 0.3274, 0.8107], ["O", 0.7631, 0.0355, 0.8346], ["O", 0.792, 0.3624, 0.835], ["O", 0.1431, 0.5511, 0.9094], ["O", 0.9228, 0.6699, 0.9046], ["O", 0.5105, 0.5067, 0.9629], ["O", 0.019, 0.0058, 0.9634], ["O", 0.5548, 0.7169, 0.8231], ["O", 0.0826, 0.764, 0.7791], ["O", 0.6485, 0.5066, 0.843], ["O", 0.2242, 0.5569, 0.726], ["O", 0.4664, 0.5934, 0.7673], ["O", 0.8063, 0.0119, 0.7105], ["Zr", 0.9938, 0.811, 0.6861], ["Zr", 0.1922, 0.7601, 0.8188], ["O", 0.8273, 0.6731, 0.6567], ["O", 0.1405, 0.8197, 0.6564], ["O", 0.5136, 0.9699, 0.905], ["O", 0.1566, 0.3261, 0.657], ["Zr", 0.3443, 0.5326, 0.8087], ["Tm", 0.5866, 0.9408, 0.6901], ["Tm", 0.2485, 0.1294, 0.8094], ["O", 0.0884, 0.7697, 0.7209], ["O", 0.6648, 0.3326, 0.6573], ["O", 0.195, 0.9373, 0.8406], ["O", 0.8387, 0.1901, 0.9614], ["Zr", 0.4015, 0.0365, 0.8748], ["O", 0.6469, 0.3243, 0.9633], ["O", 0.9929, 0.9817, 0.6546], ["O", 0.9326, 0.4557, 0.7783], ["Zr", 0.1983, 0.9545, 0.7456], ["Zr", 0.09, 0.6977, 0.9298], ["Zr", 0.5726, 0.9207, 0.8125], ["O", 0.008, 0.4905, 0.6573], ["O", 0.3328, 0.6838, 0.9622], ["O", 0.4066, 0.3571, 0.7935], ["O", 0.1726, 0.84, 0.9636]]}, "definitions": "The barrier for holes is the channel's valence edge less the insulator's, and that for electrons is the insulator's conduction edge less the channel's. By our own rule, the glass's valence edge passes over one filled level for every 20 anions, which in oxides usually puts it 0.2 to 0.7 eV under the highest, and with nitrogen can put it further. Its conduction edge passes over up to as many empty levels that are spread over fewer than ten atoms.", "run_times": ["r²SCAN and HSE06 on the channel's crystal in our DFT code (8 atoms): 8 s on 16 vCPUs (Intel Xeon).", "melt, quench and vibrations of the glass with PET-MAD, 6 runs (97 atoms): 1,408 to 1,802 s each on 4 vCPUs (AMD EPYC).", "r²SCAN relaxation of the glass in our DFT code, 6 runs (97 atoms): 163 to 649 s each on 16 vCPUs (Intel Xeon).", "levels of the glass in our DFT code, once with HSE06 and twice with dielectric-dependent PBE0, 6 runs (97 atoms): 340 to 589 s each on 16 vCPUs (Intel Xeon).", "melt and quench of the insulator on the channel with PET-MAD, 10 runs (274 atoms): 843 to 2,779 s each on 16 vCPUs (AMD EPYC, Intel Xeon).", "r²SCAN relaxation of the stack in our DFT code, 10 runs (370 atoms): 366 to 692 s each on 16 vCPUs (Intel Xeon)."]}